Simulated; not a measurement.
{"material": "amorphous Sn₇₂Al₁₉Ga₉ oxide", "family": "amorphous oxide semiconductors", "design": {"base": "Sn", "second": "Al", "second_percent": 19, "third": "Ga", "third_percent": 9, "fourth": null, "fourth_percent": 0}, "nominal_atomic_percent": {"Al": 6.64, "Ga": 3.15, "O": 65.03, "Sn": 25.17}, "method": "One cell of this glass, which learned potentials quenched from the melt and DFT then relaxed. One cell's values scatter about the glass's. Springs kept the hot anions from pairing. So fast a quench leaves more disorder than a real glass has, and the composition may really crystallise or unmix. VASP then calculated the cells in r²SCAN+rVV10 at one k-point, without spin. A cell counts as relaxed if no force is over 0.15 eV/Å. A learned potential proposes how the ions follow a strain or a field, and directions in which it slides are pinned. That can leave one cell's modulus a fifth too high. The moduli are Voigt's averages, an upper bound. Neighbours are counted within 1.32 times the cation's usual distance to its three nearest anions, and their means are over the cations. The mean bond length averages each kind of bond's median. The formation energy is from the elements' crystals and molecules, whose runs had their own cutoff and k-meshes, with no correction. The electrons' responses are plain r²SCAN's. ε∞ is from our DFT code, by perturbation theory on a 3×3×3 mesh, with the cells as VASP had relaxed them. The ions' part of κ is VASP's, with Born charges from a finite field at one k-point. The spectrum is VASP's, of independent electrons on a 3×3×3 mesh, with the empty bands raised by HSE06's shift. Tauc's line is fitted where α is 30,000 to 200,000 per cm, and no gap is given where it ends well below the cells' lowest transitions. The index is at 633 nm, from our DFT code's ε∞, with that spectrum's dispersion.", "check_against_measurements": {"summary": "Against measurements on dense films and bulk glasses of oxides and oxynitrides, this method's mean error, and its root-mean-square error in a change, were: density 1% low and 5% (45 cases); Young's modulus 18% low and 21% (29 cases); index 1% high and 3% (34 cases); dielectric constant κ 3% low and 37% (76 cases); Tauc gap 13% low and 23% (31 cases, and 1 with no value). Over amorphous materials of all sorts, they were 1% high and 2% for 50 bond lengths, and 1% high and 13% for 53 coordination numbers. No formation energy or thermal conductivity was compared. Those cases had ε∞ from VASP's finite field at one k-point, so the index and κ with our DFT code's ε∞ haven't been compared with measurements.", "properties": {"density": {"bar": "met", "least_change_taken_as_resolved": "12%"}, "Young's modulus": {"bar": "missed, with an error in a change of 21% (23% among films), against a bar of 11% and 64% for predicting no change", "least_change_taken_as_resolved": "26%"}, "refractive index": {"bar": "missed, with an error in a change of 4.1% among films, against a bar of 3.5% and 19% for predicting no change", "least_change_taken_as_resolved": "7%"}, "dielectric constant κ": {"bar": "missed, with an error in a change of 37% (45% among films), against a bar of 15% and 90% for predicting no change", "least_change_taken_as_resolved": "57%"}, "mean bond length": {"bar": "missed, with an error in a change of 2.7% among films, against a bar of 2% and 22% for predicting no change", "least_change_taken_as_resolved": "4%"}, "mean coordination number": {"bar": "missed, with an error in a change of 13% (15% among films), against a bar of 10% and 69% for predicting no change", "least_change_taken_as_resolved": "17%"}}}, "atoms_in_the_cell": {"Al": 7, "Ga": 3, "O": 67, "Sn": 26}, "density_g_per_cm3": 5.951, "youngs_modulus_gpa": 114.84, "mean_coordination": 5.5, "mean_bond_length_angstrom": 2.01, "formation_energy_ev_per_atom": -1.995, "static_dielectric_constant": 15.582, "refractive_index": 2.04, "tauc_gap_ev": 2.632, "bulk_modulus_gpa": 102.862, "shear_modulus_gpa": 43.701, "electronic_dielectric_constant": 3.989, "hse06_gap_between_levels_at_gamma_ev": 2.429, "failures": [], "structure_from_the_learned_potential": {"cubic_cell_side_angstrom": 10.868, "positions_angstrom": {"Al": [[8.431, 6.536, 1.041], [2.851, 9.27, 0.16], [7.082, 6.359, 3.506], [5.764, 8.376, 0.679], [3.916, 6.57, 4.416], [0.114, 10.64, 10.81], [2.049, 4.791, 9.511]], "Ga": [[1.455, 8.305, 2.762], [9.711, 4.276, 9.853], [3.925, 3.446, 3.418]], "O": [[8.29, 0.53, 6.29], [8.832, 6.308, 2.8], [6.209, 9.156, 9.787], [10.805, 1.162, 4.406], [3.231, 8.793, 9.336], [1.837, 8.249, 6.665], [0.185, 0.817, 9.349], [5.437, 2.448, 2.748], [4.138, 1.244, 0.547], [6.265, 0.992, 9.224], [5.728, 10.696, 6.971], [10.263, 7.944, 4.786], [8.256, 2.611, 2.881], [10.541, 9.915, 6.409], [5.642, 3.767, 10.45], [2.926, 0.292, 5.842], [5.418, 10.01, 3.86], [3.452, 0.698, 8.798], [8.394, 10.158, 3.763], [5.161, 2.777, 7.791], [6.912, 7.478, 2.013], [5.818, 5.29, 7.44], [6.787, 1.567, 0.865], [8.791, 3.039, 0.066], [3.465, 0.576, 2.937], [3.24, 8.078, 3.795], [2.507, 3.05, 6.942], [8.662, 10.386, 8.989], [4.892, 3.749, 5.007], [3.552, 5.332, 3.199], [5.667, 6.852, 4.587], [6.243, 1.347, 5.133], [7.913, 5.978, 5.341], [1.815, 10.709, 0.5], [1.349, 6.436, 8.784], [3.389, 5.983, 6.033], [3.008, 3.387, 1.666], [5.074, 6.908, 10.789], [1.086, 6.555, 3.175], [1.45, 9.832, 3.795], [0.543, 3.793, 9.207], [0.039, 4.414, 2.51], [3.592, 5.336, 8.649], [9.939, 5.902, 0.087], [9.861, 3.964, 4.757], [1.789, 5.565, 0.213], [2.829, 3.109, 9.802], [8.569, 1.986, 8.404], [9.327, 0.086, 0.621], [6.7, 9.934, 1.343], [7.493, 8.65, 6.27], [0.39, 1.736, 1.621], [8.718, 4.751, 8.418], [10.41, 9.12, 2.375], [7.107, 6.943, 8.535], [4.764, 8.117, 7.277], [10.639, 5.859, 6.18], [1.897, 8.016, 0.997], [0.393, 1.748, 7.0], [9.707, 7.636, 8.343], [8.563, 8.129, 0.21], [4.338, 9.421, 1.075], [7.552, 3.306, 6.129], [6.663, 4.683, 2.968], [2.164, 2.926, 3.971], [0.197, 9.062, 10.097], [7.417, 5.338, 0.264]], "Sn": [[7.06, 3.548, 1.222], [10.794, 7.845, 6.749], [8.531, 9.462, 1.806], [8.086, 1.168, 10.24], [10.287, 5.915, 4.099], [10.362, 9.968, 4.349], [3.428, 9.985, 4.367], [5.327, 0.4, 1.965], [3.027, 7.205, 7.813], [1.896, 5.014, 2.077], [0.513, 7.201, 10.448], [6.782, 1.669, 7.213], [6.753, 3.059, 4.281], [1.633, 2.028, 8.608], [8.101, 8.523, 9.124], [4.647, 2.157, 9.698], [10.237, 2.638, 3.119], [5.929, 5.625, 9.599], [2.344, 1.494, 1.545], [6.441, 6.996, 6.526], [8.991, 4.645, 6.519], [1.699, 1.785, 5.471], [4.169, 4.253, 6.832], [4.784, 9.881, 8.503], [6.902, 10.266, 5.254], [9.793, 0.491, 7.611]]}}, "structure_relaxed_by_dft": {"cubic_cell_side_angstrom": 10.833, "positions_angstrom": {"Al": [[8.41, 6.505, 1.032], [2.835, 9.221, 0.161], [7.066, 6.348, 3.488], [5.739, 8.343, 0.681], [3.907, 6.554, 4.388], [0.112, 10.619, 10.803], [2.043, 4.778, 9.473]], "Ga": [[1.442, 8.28, 2.755], [9.673, 4.253, 9.832], [3.908, 3.446, 3.39]], "O": [[8.272, 0.536, 6.262], [8.812, 6.293, 2.786], [6.19, 9.111, 9.761], [10.763, 1.157, 4.388], [3.229, 8.76, 9.303], [1.859, 8.241, 6.625], [0.175, 0.83, 9.341], [5.416, 2.446, 2.727], [4.124, 1.221, 0.538], [6.231, 0.963, 9.195], [5.698, 10.663, 6.938], [10.218, 7.917, 4.786], [8.222, 2.601, 2.877], [10.514, 9.88, 6.414], [5.624, 3.747, 10.419], [2.901, 0.31, 5.846], [5.402, 9.971, 3.854], [3.419, 0.694, 8.762], [8.363, 10.121, 3.757], [5.147, 2.77, 7.768], [6.897, 7.463, 1.998], [5.804, 5.27, 7.404], [6.759, 1.559, 0.862], [8.771, 3.013, 0.088], [3.45, 0.584, 2.943], [3.235, 8.061, 3.779], [2.493, 3.052, 6.92], [8.618, 10.354, 8.954], [4.877, 3.756, 4.981], [3.553, 5.333, 3.157], [5.661, 6.836, 4.568], [6.212, 1.346, 5.106], [7.912, 5.957, 5.318], [1.813, 10.658, 0.512], [1.351, 6.428, 8.733], [3.38, 5.969, 6.002], [2.981, 3.374, 1.644], [5.063, 6.869, 10.756], [1.089, 6.524, 3.198], [1.441, 9.814, 3.795], [0.536, 3.784, 9.156], [0.024, 4.396, 2.473], [3.589, 5.318, 8.62], [9.904, 5.875, 0.084], [9.857, 3.931, 4.749], [1.765, 5.549, 0.197], [2.814, 3.101, 9.778], [8.533, 1.991, 8.386], [9.285, 0.071, 0.629], [6.677, 9.9, 1.328], [7.496, 8.629, 6.273], [0.376, 1.7, 1.605], [8.662, 4.743, 8.403], [10.38, 9.078, 2.369], [7.091, 6.919, 8.499], [4.762, 8.105, 7.234], [10.633, 5.827, 6.179], [1.872, 7.975, 0.985], [0.372, 1.764, 6.976], [9.707, 7.598, 8.349], [8.562, 8.094, 0.206], [4.312, 9.374, 1.089], [7.522, 3.307, 6.114], [6.645, 4.679, 2.949], [2.138, 2.945, 3.96], [0.216, 9.06, 10.043], [7.4, 5.312, 0.251]], "Sn": [[7.031, 3.532, 1.221], [10.787, 7.814, 6.742], [8.497, 9.411, 1.812], [8.056, 1.156, 10.215], [10.247, 5.896, 4.103], [10.326, 9.935, 4.352], [3.412, 9.961, 4.377], [5.308, 0.392, 1.964], [3.036, 7.187, 7.781], [1.879, 5.009, 2.06], [0.484, 7.189, 10.383], [6.761, 1.67, 7.187], [6.728, 3.059, 4.268], [1.628, 2.014, 8.582], [8.083, 8.488, 9.093], [4.626, 2.145, 9.668], [10.201, 2.628, 3.095], [5.916, 5.593, 9.557], [2.336, 1.483, 1.531], [6.434, 6.976, 6.502], [8.983, 4.615, 6.511], [1.678, 1.8, 5.452], [4.153, 4.239, 6.801], [4.778, 9.863, 8.488], [6.882, 10.235, 5.243], [9.76, 0.495, 7.596]]}}, "run_times": ["r²SCAN response to a field in our DFT code, 4 runs (100 to 103 atoms): 24 to 30 s each on one H100."]}